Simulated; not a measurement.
{"formula": "Ba3Sr4O7", "space_group": "Immm", "property": "point defect", "of": {"defect": "Sr vacancy", "site": ["Sr", "4i", 0, 0, 0.4282]}, "method": {"name": "HSE06 supercell at one k-point, with the atoms held where r²SCAN left them after a search in PBEsol, and corrected for its size", "program": "VASP 6.6.1, with our DFT code for the band gap and the permittivities, and pydefect 0.10.1 for the correction", "known_error": "This sort of defect wasn't checked systematically, but donors' levels deeper than 0.1 eV were 0.3 eV from measured ones on average, and anion vacancies' 0.5 eV; it binds localised holes less deeply than our study in r²SCAN, by up to 2 eV in the widest gaps."}, "notes": ["At a charge of 0 or above, the vacancy's holes can bond the anions around it in many ways. So further starting structures brought those anions together, or moved one towards the empty site. The most promising new structures, if any, were also relaxed in r²SCAN, and count where it finds them clearly lower. A still lower one isn't ruled out.", "The remaining notes are on the crystal's structure and ground state.", "The gap in r²SCAN is typically 20 to 30% too narrow, by our tests."], "caution": "Some of these results are doubtful; see the notes after them.", "structure": {"cell": {"a": 3.763, "b": 5.336, "c": 26.466}, "sites": [["Ba", "2a", 0, 0, 0], ["Ba", "4i", 0, 0, 0.1451], ["Sr", "4i", 0, 0, 0.2852], ["Sr", "4i", 0, 0, 0.4282], ["O", "2d", 0.5, 0, 0.5], ["O", "4j", 0.5, 0, 0.0735], ["O", "4j", 0.5, 0, 0.2221], ["O", "4j", 0.5, 0, 0.3597]], "relaxed_in": "r²SCAN", "starting_structure": "a calculated one from the Materials Project"}, "values": {"host_band_gap_eV": 3.86, "stable_charges": null, "transition_levels": [{"charges": "0/-1", "above_valence_band_eV": null, "below_conduction_band_eV": null}, {"charges": "-1/-2", "above_valence_band_eV": null, "below_conduction_band_eV": null}]}, "ground_state": {"method": "r²SCAN", "program": "our DFT code", "energy_above_hull_meV_per_atom": 36, "magnetic_order": "none"}, "notes_on_the_results": {"notes": ["Charges from +2 to −2 were calculated, in a supercell of 84 atoms whose images lie 11.3 Å apart. There, at one mean-value k-point, away from Γ, VASP relaxed 14 defect structures with PBEsol, and then, with r²SCAN, the best at each charge that the defect held. A relaxation stops, often at its first step in the second functional, once it is predicted to gain under 4 meV more in the first or 8 meV in the second, and that gain is counted. One that runs out of steps may have up to 50 meV left. The size correction (after Kumagai and Oba) uses a static permittivity of 28 to 43 by axis. Of two sites it is on the one that is lowest at a charge of −2, by 0.41 eV in PBEsol. Its other charges were started only there, and on another site its levels may differ.", "VASP then ran HSE06 on two of the defect's structures and on the perfect cell, with the atoms held. Those are the states that were stable in r²SCAN or might become so, and the hybrid hasn't tested any other charge. The valence-band top is the perfect cell's highest level, moved by r²SCAN's step from its k-point to the true top, and the gap of 3.9 eV is HSE06's by our DFT code.", "As the Fermi level rises through the gap, the defect's charge seems to go from 0 to −1, then −2. (0/−1) isn't settled: at a charge of 0, a further hole may well be held like the one before it, but this method can't show by how much. (−1/−2) isn't settled: at a charge of −1, the study in r²SCAN, with self-interaction taken out, traps its hole, and the hybrid binds it less than that study does, and by under 0.6 eV if at all, on a structure from that study. It isn't known whether the defect can turn positive.", "Counting from the valence-band top, the study from r²SCAN's energies, in the same gap, has (0/−1) not settled; (−1/−2) at 0.67 eV. That study's energy at a charge of −1 isn't plain r²SCAN's, whose self-interaction tends to spread a carrier. The trapped hole's energy is taken from its orbital, as calculated in the same structure without that carrier.", "At a charge of −2, its 6 nearest O (at first 2.61 to 2.67 Å away) move about 0.35 Å outwards.", "With self-interaction taken out, the study in r²SCAN traps a hole 0.67 eV from the valence-band top, at a charge of −1. Methods can differ by half an eV or more on such a carrier, even on one structure.", "These further numbers aren't settled. A state at a charge of −1 isn't counted, since a carrier is bound less than in r²SCAN with its self-interaction taken out. If it is counted, then by HSE06's own states, at −1 and −2, (−1/−2) lies 0.33 eV above the valence-band top.", "HSE06 often makes so wide a gap too narrow, by a few tenths of an eV or, in the widest, by over 2 eV, so levels may lie further from one edge or both than is given, and one just inside the true gap may be missed."]}, "run_times": {"this_property": ["Our DFT code, r²SCAN single point (14 atoms, 48 k-points): 7 s on 4 vCPUs (Intel Xeon 6975P-C).", "Our DFT code, HSE06 single point with band energies (14 atoms, 49 k-points, bands at 3 k-points): 86 s on 16 vCPUs (AMD EPYC).", "Our DFT code, r²SCAN single point with band energies (14 atoms, 120 k-points, bands at 4 k-points): 12 s on 4 vCPUs (Intel Xeon 6975P-C).", "Our DFT code, r²SCAN DFPT Γ-point phonons, permittivity and Born charges with their ground state (14 atoms, 49 k-points, further k-points of its own for the field's response): 91 s on 4 vCPUs (Intel Xeon 6975P-C).", "pydefect, finite-size charge corrections, 20 runs: 2 to 12 s each on 4 vCPUs, summing to 93 s.", "Its runs, timed or not, include those on the perfect crystal, and the semilocal search for the defect's structures."]}}